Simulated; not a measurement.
{"formula": "CaAg5Zn7", "space_group": "Imm2", "property": "electric field gradients and quadrupole couplings", "method": {"name": "r²SCAN", "program": "dft", "known_error": "In our tests on 74 crystals, 83 quadrupole couplings of various elements lay typically 10% from the measured ones, and within 25% four times in five, though small ones can be far off."}, "notes": ["The gradients are for atoms at rest. Vzz is the tensor's principal value of largest size. A coupling is the size of eQVzz/h, for the isotope's tabulated quadrupole moment Q (Stone, IAEA, INDC(NDS)-0833, 2021). A site's number counts its element's sites in the structure's order."], "caution": "Some of these results are doubtful; see the notes after them.", "values": {"sites": {"Ca": {"Vzz_1e21_V_per_m2": -0.55, "asymmetry": 0.1, "isotope": "43Ca", "quadrupole_coupling_size_MHz": 0.541, "highest_NQR_line_MHz": 0.116}, "Ag1": {"Vzz_1e21_V_per_m2": -6.88, "asymmetry": 0.19}, "Ag2": {"Vzz_1e21_V_per_m2": -5.2, "asymmetry": 0.37}, "Zn1": {"Vzz_1e21_V_per_m2": 3.3, "asymmetry": 0.52, "Vzz_axis": "along a", "isotope": "67Zn", "quadrupole_coupling_size_MHz": 9.75, "highest_NQR_line_MHz": 2.79}, "Zn2": {"Vzz_1e21_V_per_m2": 2.84, "asymmetry": 0.08, "Vzz_axis": "along a", "isotope": "67Zn", "quadrupole_coupling_size_MHz": 8.36, "highest_NQR_line_MHz": 2.51}, "Zn3": {"Vzz_1e21_V_per_m2": -4.95, "asymmetry": 0.68, "Vzz_axis": "along b", "isotope": "67Zn", "quadrupole_coupling_size_MHz": 14.6, "highest_NQR_line_MHz": 4.07}, "Zn4": {"Vzz_1e21_V_per_m2": -3.73, "asymmetry": 0.03, "Vzz_axis": "along c", "isotope": "67Zn", "quadrupole_coupling_size_MHz": 11.0, "highest_NQR_line_MHz": 3.3}, "Zn5": {"Vzz_1e21_V_per_m2": -2.26, "asymmetry": 0.76, "Vzz_axis": "towards a neighbouring Ag", "isotope": "67Zn", "quadrupole_coupling_size_MHz": 6.67, "highest_NQR_line_MHz": 1.84}}}, "structure": {"cell": {"a": 5.517, "b": 9.085, "c": 8.945}, "sites": [["Ca", "2a", 0, 0, 0], ["Ag", "2b", 0, 0.5, 0.293], ["Ag", "8e", 0.2483, 0.2607, 0.7557], ["Zn", "2a", 0, 0, 0.362], ["Zn", "2a", 0, 0, 0.6479], ["Zn", "2b", 0, 0.5, 0.6976], ["Zn", "4d", 0, 0.2748, 0.5035], ["Zn", "4d", 0, 0.3569, 0.0105]], "relaxed_in": "r²SCAN", "starting_structure": "a guess, made by putting other elements into a known structure and scaling its cell"}, "ground_state": {"method": "r²SCAN", "program": "dft", "energy_above_hull_meV_per_atom": 87, "magnetic_order": "none"}, "notes_on_the_results": {"notes": ["At Ca, Ag1 and Ag2, a coarser mesh of k-points may change the gradient by up to a quarter, or by 0.04 × 10²¹ V/m² where it is small."]}, "run_times": {"this_property": ["r²SCAN single point with electric field gradients, 2 runs (13 atoms): 21 s (384 k-points) and 41 s (864 k-points) on 16 vCPUs (AMD EPYC)."]}}